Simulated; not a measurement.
{"formula": "GeSiO4", "space_group": "P3_121", "property": "refractive index and optical absorption", "method": {"name": "r²SCAN by independent particles, moved to HSE06's gap, without excitons, local fields, phonons or spin–orbit coupling", "program": "dft", "known_error": "In our tests on 54 crystals with direct gaps over 1.2 eV, it missed the refractive index measured below the gap by 3% on average, while Abbe numbers were about a quarter too high, and absorption near the edge was often only half the measured."}, "notes": ["The onsets share the error of HSE06's gap. In our tests on 19 crystals other than halides to which it gave over 6 eV, HSE06 missed the measured gap, mostly an edge of absorption, by 0.65 eV on average, and was usually too narrow.", "The remaining notes are on the crystal's structure and ground state.", "The gap in r²SCAN is typically 20 to 30% too narrow, by our tests."], "structure": {"cell": {"a": 4.95, "c": 11.063}, "sites": [["Ge", "3a", 0.4577, 0, "1/3"], ["Si", "3b", 0.4588, 0, "5/6"], ["O", "6c", 0.1063, 0.7015, 0.2791], ["O", "6c", 0.1254, 0.7195, 0.7867]], "relaxed_in": "r²SCAN", "starting_structure": "an ordered model of a disordered alloy, made by putting other elements into a structure from the Materials Project or the Crystallography Open Database and relaxing it with the learned potential PET-OMat"}, "values": {"refractive_index_at_long_wavelengths": 1.59, "electronic_permittivity": 2.54, "refractive_index_at_589_nm": 1.61, "refractive_index_at_589_nm_by_polarisation": {"across c": 1.6, "along c": 1.61}, "birefringence_at_long_wavelengths": 0.009, "birefringence_at_589_nm": 0.01, "abbe_number": 71, "onset_of_direct_absorption_at_1_per_μm_eV": 7.38, "onset_above_band_gap_eV": 0.87, "onset_of_direct_absorption_at_10_per_μm_eV": 7.7, "direct_absorption_at_589_nm_per_μm": 0, "efficiency_of_an_ideal_solar_cell_0.5_μm_thick_by_direct_absorption_percent": 0.0}, "ground_state": {"method": "r²SCAN", "program": "dft", "energy_above_hull_meV_per_atom": 41, "magnetic_order": "none"}, "notes_on_the_results": {"notes": ["Every transition is moved up by 1.25 eV, which makes the least direct gap 6.61 eV, as in HSE06. The band gap in HSE06 is 6.51 eV, and without phonons nothing is absorbed between the two.", "The transition across r²SCAN's least direct gap, at Γ, is weak: its Kane energy 2|p|²/m is 0.02 eV, as a mean over polarisations (0.00 across c and 0.05 along c). The first transition at that point whose mean Kane energy is 1 eV or more lies 0.79 eV higher.", "Direct absorption that is under 1 per μm, but can still matter in a thick piece, begins at the least direct gap of 6.61 eV.", "The polarisations' onsets lie close together: their spread, from where one reaches 1 per μm to where all do, is 0.03 eV.", "Up to 14 eV, the mean ε₂, smoothed, has peaks of 2.3 at 9.0 eV, 3.1 at 12.1 eV and 3.7 at 13.3 eV."]}, "run_times": {"this_property": ["HSE06 single point with band energies (18 atoms, 36 k-points, bands at 4 k-points): 24 s on 16 vCPUs (AMD EPYC).", "r²SCAN single point with independent-particle optics, 2 runs (18 atoms, 72 k-points): 12 s (1 k-point for the optics, 34 empty bands) and 6.5 min (52 empty bands) on 4 vCPUs (AMD EPYC).", "Together these used 33 vCPU-minutes."]}}